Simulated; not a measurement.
{"formula": "Fe2P2O7", "space_group": "P2_1/c", "property": "band gap", "method": {"name": "HSE06, without phonons or spin–orbit coupling", "program": "dft", "known_error": "In our tests on 44 magnetic insulators of 3d metals, HSE06 missed the measured gap, mostly an edge of absorption, by 0.7 eV on average, and was usually too wide."}, "notes": ["Whether the gap is direct is judged in the zone of the magnetic cell, which is twice as large as the crystal's primitive cell and folds its bands.", "Excitations within a partly filled d shell can absorb light far below this gap.", "The remaining notes are on the crystal's structure and ground state.", "r²SCAN+U can choose the wrong magnetic order, or give one to a crystal that really has none."], "caution": "The crystal's structure or ground state is in some doubt; see the notes after the results.", "structure": {"cell": {"a": 7.116, "b": 8.516, "c": 9.009, "beta": 114.23}, "sites": [["Fe", "4e", 0.2052, 0.0578, 0.3257], ["Fe", "4e", 0.2653, 0.0696, 0.8898], ["P", "4e", 0.029, 0.7246, 0.9683], ["P", "4e", 0.4402, 0.7339, 0.2599], ["O", "4e", 0.0196, 0.0927, 0.6568], ["O", "4e", 0.0506, 0.6164, 0.3994], ["O", "4e", 0.1241, 0.2303, 0.4525], ["O", "4e", 0.2446, 0.6714, 0.1045], ["O", "4e", 0.3884, 0.2427, 0.2989], ["O", "4e", 0.3887, 0.6106, 0.8133], ["O", "4e", 0.4795, 0.6033, 0.3853]], "relaxed_in": "r²SCAN+U (U = 2.5 eV on Fe)", "starting_structure": "a measured one from the Crystallography Open Database"}, "values": {"band_gap_eV": 4.01, "gap_type": "indirect, but nearly direct", "least_direct_gap_eV": 4.04, "sizes_of_the_largest_moments_within_atomic_spheres_μB": {"Fe": 3.52}}, "ground_state": {"method": "r²SCAN+U", "program": "dft", "energy_above_hull_meV_per_atom": 0, "band_gap_eV": 3.32, "magnetic_order": "antiferromagnetic"}, "notes_on_the_results": {"notes": ["The remaining notes are on the crystal's structure and ground state.", "The crystal's relaxation moved far from the starting structure."]}, "run_times": {"this_property": ["HSE06 single point with band energies (88 atoms, 6 k-points, bands at 2 k-points, spin-polarised): 1.9 min on 32 vCPUs (AMD EPYC)."]}}